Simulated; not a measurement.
{"formula": "CdCrF6", "space_group": "R-3", "property": "electric field gradients and quadrupole couplings", "method": {"name": "r²SCAN+U (U = 1 eV on Cr)", "program": "dft", "known_error": "In our tests on 74 crystals, none a known magnet or with a U, 83 quadrupole couplings lay typically 10% from the measured ones, but small ones can be far off, and in four salts with nearly degenerate d orbitals Fe's Mössbauer splittings were mostly 1.6 to 3 times too large."}, "notes": ["The gradients are for atoms at rest. Vzz is the tensor's principal value of largest size. A coupling is the size of eQVzz/h, for the isotope's tabulated quadrupole moment Q (Stone, IAEA, INDC(NDS)-0833, 2021).", "The gradients are those of the magnetic state, whose order, uneven filling of the orbitals or slight distortion can give a site a gradient or an asymmetry that the structure's symmetry forbids. Where it makes a site's atoms differ, the largest is given. An NQR line leaves out the hyperfine field of that order, which would split it.", "The remaining notes are on the crystal's structure and ground state.", "In our tests on five chlorides and bromides, the gap in r²SCAN with a U was up to 1.5 eV too narrow. We have tested no fluoride, whose gap may be several eV too narrow.", "r²SCAN+U can choose the wrong magnetic order, or give one to a crystal that really has none."], "caution": "The crystal's structure or ground state is in some doubt; see the notes after the results.", "structure": {"cell": {"a": 5.117, "c": 14.096}, "sites": [["Cd", "3a", 0, 0, 0], ["Cr", "3b", 0, 0, 0.5], ["F", "18f", -0.0015, 0.2898, 0.4247]], "relaxed_in": "r²SCAN+U (U = 1 eV on Cr)", "starting_structure": "a measured one from the Crystallography Open Database"}, "values": {"sites": {"Cd": {"Vzz_1e21_V_per_m2": -0.86, "asymmetry": 0.0}, "Cr": {"Vzz_1e21_V_per_m2": 10.6, "asymmetry": 0.0, "Vzz_axis": "along c", "isotope": "53Cr", "quadrupole_coupling_size_MHz": 38.5, "highest_NQR_line_MHz": 19.3}, "F": {"Vzz_1e21_V_per_m2": 11.4, "asymmetry": 0.14}}}, "ground_state": {"method": "r²SCAN+U", "program": "dft", "energy_above_hull_meV_per_atom": 0, "magnetic_order": "ferromagnetic", "kind_of_order_is_decided_in_this_method": false}, "notes_on_the_results": {"notes": ["By Löwdin's projections, Cr's d orbitals hold 3.90 electrons, and dxy + dx²−y² − (dxz + dyz)/2 − dz² is +0.45, with z along the axis of Vzz. These counts move charge from anions to cations, so they compare only between sites with like neighbours, and to about 0.03 electron. A positive imbalance makes Vzz more positive, but uneven p orbitals, which aren't counted, often outweigh it.", "The remaining notes are on the crystal's structure and ground state.", "The magnetic order is undecided, since the lowest states are too close to rank with confidence.", "The gap depends on the order: in r²SCAN+U and on the same k-points, another state, with opposed spins and no net moment, has a gap that is 0.11 eV wider.", "The electrons with a U may settle in several states, and this is the lowest that a search found in this cell."]}, "run_times": {"this_property": ["r²SCAN+U single point with electric field gradients (8 atoms, 8×8×8 k-mesh, spin-polarised): 11 s on 16 vCPUs (AMD EPYC).", "r²SCAN+U single point (8 atoms, 8×8×8 k-mesh, spin-polarised): 13 s on 16 vCPUs (AMD EPYC).", "Together these used 6.4 vCPU-minutes."]}}